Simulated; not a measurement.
{"formula": "NaPuO3", "space_group": "Pnma", "property": "relaxed structure and formation energy", "method": {"name": "r²SCAN", "program": "dft", "known_error": "On compounds of Pa to Cm in our tests, with or without rVV10, it missed over 50 measured formation enthalpies by 0.07 to 0.08 eV per atom and 147 volumes by 2.2% on average."}, "notes": ["The values with spin–orbit coupling rest on a further run, with no atom moved and the spins started along c. All the others leave it out. With Pa to Cm we haven't tested the coupling's effect on the formation energy against measurement, and it can differ much between functionals and between programs.", "The hull is built from a list of measured and predicted phases of these elements, in the same method. Most of those were relaxed by a learned potential and then loosely by DFT, which in a few left the potential's cell as it was.", "In our tests the cohesive energies of Th to Cm missed by up to 1 eV per atom.", "The density takes Pu's mass number as 244.", "A label such as O1 counts that element's sites, in the structure's order.", "The formation energy is relative to bcc Na, distorted δ-Pu (not its usual form, antiferromagnetic in r²SCAN, unlike the real metal) and O₂ molecules.", "A partly filled 5f shell has several states in r²SCAN, and a calculation can end in one that is up to 0.1 eV per atom above the lowest, with another gap and another ranking of the magnetic orders.", "The moments on plutonium are the spins alone, without the orbital moment, which opposes the spin and is usually as large or larger. The real moments on plutonium, and their order, may be quite different, or they may vanish.", "Plutonium has no stable isotope, so this crystal is radioactive.", "r²SCAN can choose the wrong magnetic order, or give one to a crystal that really has none."], "caution": "Some of these results are doubtful; see the notes after them.", "structure": {"cell": {"a": 5.838, "b": 8.195, "c": 5.729}, "sites": [["Na", "4c", 0.0367, 0.25, 0.4899], ["Pu", "4a", 0, 0, 0], ["O", "4c", 0.4573, 0.25, 0.5999], ["O", "8d", 0.2106, 0.5562, 0.6917]], "relaxed_in": "r²SCAN", "before_relaxation": {"source": "a calculated one from the Open Quantum Materials Database", "space_group": "Pnma", "cell": {"a": 5.842, "b": 8.219, "c": 5.74}, "sites": [["Na", "4c", 0.0387, 0.25, 0.4954], ["Pu", "4a", 0, 0, 0], ["O", "4c", 0.4442, 0.25, 0.6067], ["O", "8d", 0.2121, 0.5601, 0.6758]]}}, "values": {"formation_energy_eV_per_atom": -2.734, "energy_above_hull_meV_per_atom": 66, "cohesive_energy_eV_per_atom": 5.3, "band_gap_eV": 0.63, "gap_is_direct": true, "least_direct_gap_eV": 0.63, "density_g_per_cm3": 7.63, "volume_Å3_per_atom": 13.71, "magnetic_order": "ferromagnetic", "kind_of_order_is_decided_in_this_method": true, "net_moment_μB_per_formula_unit": 3.0, "formation_energy_with_spin_orbit_eV_per_atom": -2.805, "band_gap_with_spin_orbit_eV": 0.64, "dimensions_of_bonding": 3, "is_polar": false, "nearest_neighbours_Å": {"Pu–O": 2.07, "Na–O": 2.39}, "neighbours": {"Na": "8 O at 2.39 to 2.94 Å [2 more O at 3.41 to 3.44 Å]", "Pu": "6 O (2 at 2.07, 2 at 2.14 and 2 at 2.20 Å) [PuO₆ octahedron]", "O1": "2 Pu at 2.14 Å (146° apart) and 2 Na at 2.40 and 2.53 Å", "O2": "2 Pu at 2.07 and 2.20 Å and 3 Na (1 at 2.39, 1 at 2.76 and 1 at 2.94 Å)"}, "shortest_distances_of_other_pairs_Å": {"Na–Pu": 3.39}, "lowest_mixture_of_other_formulas": [{"formula": "Na2PuO4", "space_group": "Pbam", "share_of_atoms": 0.7, "formation_energy_eV_per_atom": -2.465, "structure_is_by_analogy": true}, {"formula": "PuO2", "space_group": "Fm-3m", "share_of_atoms": 0.3, "formation_energy_eV_per_atom": -3.581, "structure_is_from": "the Materials Project"}], "energy_above_that_mixture_meV_per_atom": 66}, "notes_on_the_results": {"notes": ["DFT reaches this structure both by itself and after a learned potential has taken the relaxation's first steps. No distortion of lower symmetry was looked for, except any that an order of spins or orbitals brings, so the crystal may be unstable against one.", "Through its 8 O, Na shares faces with 2 Pu, edges with 4 Na and 4 Pu, and corners with 6 Na and 2 Pu. Through its 6 O, Pu shares faces with 2 Na, edges with 4 Na, and corners with 2 Na and 6 Pu (Pu–O–Pu 146 to 147°).", "Learned potentials relaxed some other structures of this formula and put them higher, and DFT didn't calculate them. The nearest is in space group Pm-3m, and is estimated to lie about 85 meV per atom higher.", "The relaxed crystal is itself among the listed phases, one built by analogy with a form of NaUO₃.", "The gap depends on the magnetic order: on the k-points of the final runs in r²SCAN, an order with opposed spins at +13.0 meV per Pu has a gap about 0.3 eV wider than the given order's.", "The band gap is direct, at Γ. Both edges of the gap belong to the majority spin. r²SCAN puts the filled 5f levels of plutonium too high and the empty ones too low, so the real gap may be much wider than r²SCAN's, as it was by 1.5 to 2 eV in our tests of three dioxides.", "Spin–orbit coupling changes the gap by at most a third, and on average narrows the direct gaps by under a third of the least one, so the bands are taken not to be inverted by it."]}, "run_times": {"relaxation_and_ground_state": ["The learned potential PET-OMat, first guess at the structure, which DFT may not use (20 atoms): 10 s on 4 vCPUs (AMD EPYC).", "r²SCAN single point, 6 runs (20 atoms): from 50 s (72 k-points, light settings) to 2.8 min (64 k-points, spin-polarised, light settings) on 4 vCPUs, summing to 11 min.", "r²SCAN single point, 40 runs (spin-polarised): from 21 s (20 atoms, 72 k-points, light settings) to 24 min (80 atoms, 48 k-points) on 16 vCPUs, summing to 2.0 h.", "r²SCAN relaxation, 3 runs (spin-polarised): from 2.0 min (20 atoms, 36 k-points, 6 steps) to 10 min (40 atoms, 96 k-points, 5 steps) on 16 vCPUs (Intel Xeon), summing to 17 min.", "r²SCAN single point with band energies, 3 runs (20 atoms, spin-polarised): from 42 s (54 k-points, bands at 14 k-points) to 2.5 min (192 k-points, bands at 114 k-points) on 16 vCPUs (Intel Xeon), summing to 5.3 min.", "r²SCAN+SOC single point with band energies, 2 runs (20 atoms, 54 k-points): 5.7 min (bands at 14 k-points) and 14 min (with a search for the band edges over many further k-points) on 16 vCPUs (Intel Xeon).", "Together these used 45 vCPU-hours."]}}